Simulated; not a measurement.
{"formula": "Ti3Ni4Al2", "space_group": "P-3m1", "property": "electric field gradients and quadrupole couplings", "method": {"name": "r²SCAN", "program": "our DFT code", "known_error": "In our tests on 74 crystals, 83 quadrupole couplings of various elements lay typically 10% from the measured ones, and within 25% four times in five, though small ones can be far off."}, "notes": ["The gradients are for atoms at rest. Vzz is the tensor's principal value of largest size. A coupling is the size of eQVzz/h, for the isotope's tabulated quadrupole moment Q (Stone, IAEA, INDC(NDS)-0833, 2021). A site's number counts its element's sites in the structure's order."], "caution": "Some of these results are doubtful; see the notes after them.", "structure": {"cell": {"a": 4.132, "c": 7.881}, "sites": [["Ti", "1a", 0, 0, 0], ["Ti", "2d", "1/3", "2/3", 0.4202], ["Ni", "2c", 0, 0, 0.335], ["Ni", "2d", "1/3", "2/3", 0.093], ["Al", "2d", "1/3", "2/3", 0.7827]], "relaxed_in": "r²SCAN", "starting_structure": "a calculated one from the Alexandria database"}, "values": {"sites": {"Ti1": {"Vzz_1e21_V_per_m2": 2.26, "asymmetry": 0.0, "isotope": "49Ti", "quadrupole_coupling_size_MHz": 13.5, "highest_NQR_line_MHz": 2.89}, "Ti2": {"Vzz_1e21_V_per_m2": -0.7, "asymmetry": 0.0, "isotope": "49Ti", "quadrupole_coupling_size_MHz": 4.16, "highest_NQR_line_MHz": 0.89}, "Ni1": {"Vzz_1e21_V_per_m2": -2.79, "asymmetry": 0.0, "isotope": "61Ni", "quadrupole_coupling_size_MHz": 10.9, "highest_NQR_line_MHz": 5.46}, "Ni2": {"Vzz_1e21_V_per_m2": -0.75, "asymmetry": 0.0, "isotope": "61Ni", "quadrupole_coupling_size_MHz": 2.93, "highest_NQR_line_MHz": 1.46}, "Al": {"Vzz_1e21_V_per_m2": -0.86, "asymmetry": 0.0, "Vzz_axis": "along c (towards a neighbouring Ni)", "isotope": "27Al", "quadrupole_coupling_size_MHz": 3.05, "highest_NQR_line_MHz": 0.914}}}, "ground_state": {"method": "r²SCAN", "program": "our DFT code", "energy_above_hull_meV_per_atom": 26, "magnetic_order": "none"}, "notes_on_the_results": {"notes": ["By Löwdin's projections, Al's p orbital along the axis of Vzz holds 0.98 electrons, and the two across it 0.95 each on average. These counts move charge from anions to cations, so they compare only between sites with like neighbours, and to about 0.03 electron. In our tests an imbalance of under 0.2 electron followed the gradient poorly.", "The gradient at Ni1 and Ni2 is less sure than the known error says. In our repeats of gradients over 0.3 × 10²¹ V/m² that passed our other checks, our DFT code's and VASP's sizes differed by over a quarter at 17 of 48 sites of Ni and 12 of 44 of Ir, against 4% of all others.", "At Ti1, Ti2, Ni1 and Ni2, a coarser mesh of k-points may change the gradient by up to a quarter, or by 0.04 × 10²¹ V/m² where it is small."]}, "run_times": {"this_property": ["Our DFT code, r²SCAN single point with electric field gradients, 2 runs (9 atoms): 16 s (1,944 k-points) and 21 s (4,400 k-points) on 16 vCPUs (AMD EPYC).", "Our DFT code, r²SCAN single point (9 atoms, 972 k-points): 28 s on 4 vCPUs (AMD EPYC).", "Together these used 12 vCPU-minutes."]}}